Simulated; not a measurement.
{"material": "amorphous Hf₀.₆Y₀.₄O₁.₅₄N₀.₁₇ on SiGe", "family": "amorphous insulators on silicon, germanium and other cubic channels", "design": {"channel": "SiGe", "host": "Hf", "guest": "Y", "share": 0.4, "nitrogen": 0.1}, "what": "one cell of amorphous Hf₀.₆Y₀.₄O₁.₅₄N₀.₁₇", "formula": "Hf21Y14N6O54", "method": "Quenched from the melt with the learned potential PET-MAD, which also gave the vibrations, and relaxed with its cell in r²SCAN (our DFT code). The gap with vibrations is from one snapshot, so its difference from the gap at rest is noisy. A gap is at Γ. It passes over one filled level for every 20 anions, and up to as many empty ones that are spread over fewer than ten atoms. The optical permittivity is from r²SCAN in VASP.", "check_against_measurements": {"summary": "This method failed its check, against internal photoemission from one group on 12 channels and photoemission from seven groups on silicon. Between channels, a change in the insulator's conduction edge over the channel's valence edge was 0.68 eV off (root mean square), where 0.5 was allowed and predicting no change gives 0.70. A change of insulator was 0.69 eV off for electrons, against 0.64, and 0.87 for holes, against 0.92. Without silica, both were about twice as far off as predicting no change. Against internal photoemission, the conduction edges of insulators other than silica lay 0.5 eV too low on silicon, on average, and 0.5 eV too high on germanium. Barriers for holes were 0.7 eV too high on average, and Al₂O₃'s and HfO₂'s on silicon 0.9 to 2.3 eV too high. Nine of the alloy channels weren't compared, SiGe among them. The channel's gap, which the barrier for electrons subtracts, is unchecked, as are the density, the permittivity and the bonds.", "properties": {}}, "caveats": ["By our own rule, a cell is partly crystallised if its cations' strongest Bragg peak is over half a perfect crystal's. Glassy ones have 0.15 to 0.4 of it, and some lie between.", "The hybrid's gaps of these glasses can miss those of real films by about 2 eV either way. Silica's is 9.9 eV against a measured 8.9 (Afanas'ev and Stesmans, 2000)."], "quench_ps": 14.1, "partly_crystallised": false, "density_g_cm3": 7.23, "optical_permittivity_zz": 4.116, "gap_ev": {"r2scan": 3.85, "hse06": 4.764, "dielectric_dependent_pbe0": 5.454, "dielectric_dependent_pbe0_with_vibrations": 5.217}, "cations": {"Hf": {"anions_around": 5.81, "median_bond_angstrom": 2.099}, "Y": {"anions_around": 6.429, "median_bond_angstrom": 2.298}}, "largest_force_left_ev_angstrom": 0.031, "structure_from_learned_potential": {"lattice_angstrom": [[11.126, 0.0, 0.0], [0.0, 11.126, 0.0], [0.0, 0.0, 11.126]], "sites_fractional": [["O", 0.1007, 0.0934, 0.3737], ["O", 0.7601, 0.2938, 0.6044], ["O", 0.9492, 0.3766, 0.3771], ["Hf", 0.8201, 0.3133, 0.2724], ["Hf", 0.5229, 0.4595, 0.2885], ["O", 0.9659, 0.2363, 0.177], ["Y", 0.385, 0.4611, 0.9485], ["O", 0.2375, 0.295, 0.5092], ["Hf", 0.9836, 0.9472, 0.7567], ["Y", 0.7752, 0.9924, 0.5098], ["Hf", 0.9551, 0.0703, 0.2833], ["Hf", 0.5354, 0.8016, 0.2899], ["O", 0.9233, 0.0629, 0.6256], ["O", 0.034, 0.7802, 0.706], ["Hf", 0.1743, 0.7239, 0.8752], ["Y", 0.5288, 0.1567, 0.8176], ["Y", 0.4653, 0.9922, 0.5685], ["O", 0.3834, 0.0594, 0.741], ["O", 0.8374, 0.6259, 0.4419], ["O", 0.6524, 0.0457, 0.6716], ["N", 0.6898, 0.8358, 0.3928], ["Y", 0.1443, 0.416, 0.3565], ["Hf", 0.7092, 0.6111, 0.073], ["O", 0.2019, 0.5292, 0.5064], ["O", 0.0336, 0.6013, 0.8714], ["Hf", 0.3534, 0.2078, 0.3941], ["O", 0.3885, 0.0442, 0.9872], ["O", 0.7937, 0.8204, 0.6462], ["O", 0.573, 0.7655, 0.8673], ["O", 0.3343, 0.839, 0.8682], ["N", 0.7816, 0.598, 0.909], ["Hf", 0.139, 0.6779, 0.5817], ["Hf", 0.0033, 0.1684, 0.01], ["Y", 0.2581, 0.9243, 0.3534], ["Y", 0.6487, 0.6821, 0.5344], ["O", 0.5857, 0.7298, 0.1185], ["Hf", 0.2599, 0.6529, 0.1539], ["O", 0.1752, 0.1443, 0.9854], ["O", 0.6955, 0.3088, 0.8701], ["Y", 0.4979, 0.8822, 0.0127], ["Y", 0.8682, 0.4526, 0.5416], ["Hf", 0.6151, 0.1158, 0.2655], ["Hf", 0.2599, 0.0082, 0.8637], ["O", 0.9772, 0.0057, 0.1169], ["O", 0.3623, 0.0792, 0.2611], ["O", 0.9802, 0.3178, 0.9022], ["O", 0.4653, 0.2764, 0.9723], ["O", 0.546, 0.8287, 0.6531], ["O", 0.564, 0.6223, 0.3437], ["N", 0.2594, 0.6626, 0.7165], ["O", 0.146, 0.5723, 0.2524], ["O", 0.4731, 0.6114, 0.5893], ["O", 0.9171, 0.0773, 0.8791], ["Y", 0.3335, 0.1883, 0.1082], ["Hf", 0.0693, 0.4348, 0.7909], ["O", 0.7293, 0.1988, 0.1317], ["O", 0.503, 0.3078, 0.6714], ["Y", 0.8572, 0.2202, 0.7538], ["O", 0.3954, 0.51, 0.1691], ["N", 0.5419, 0.1383, 0.439], ["O", 0.2658, 0.2968, 0.2597], ["O", 0.1601, 0.8015, 0.4626], ["O", 0.6856, 0.3869, 0.3879], ["O", 0.9254, 0.9141, 0.3724], ["O", 0.7215, 0.4431, 0.1654], ["O", 0.3552, 0.7971, 0.2074], ["O", 0.2867, 0.6192, 0.9745], ["O", 0.4826, 0.5355, 0.8001], ["O", 0.8397, 0.7167, 0.1586], ["O", 0.1369, 0.046, 0.7286], ["O", 0.5756, 0.9602, 0.1928], ["O", 0.2964, 0.0645, 0.4975], ["O", 0.2426, 0.4057, 0.8007], ["O", 0.1009, 0.8981, 0.8984], ["Hf", 0.6627, 0.4905, 0.8167], ["Hf", 0.6297, 0.3179, 0.0465], ["O", 0.9972, 0.5564, 0.653], ["O", 0.6217, 0.0033, 0.9083], ["N", 0.7914, 0.1389, 0.3492], ["Hf", 0.6766, 0.8875, 0.7816], ["O", 0.0054, 0.3175, 0.6614], ["Hf", 0.4383, 0.706, 0.742], ["Hf", 0.8775, 0.669, 0.7577], ["Y", 0.1179, 0.1511, 0.5656], ["Hf", 0.6021, 0.2889, 0.5237], ["N", 0.745, 0.5602, 0.671], ["O", 0.1269, 0.7476, 0.0692], ["O", 0.4324, 0.8649, 0.4233], ["O", 0.8529, 0.8392, 0.8624], ["Hf", 0.8423, 0.7614, 0.3348], ["O", 0.5811, 0.4901, 0.9997], ["O", 0.4514, 0.3805, 0.434], ["Y", 0.3501, 0.4541, 0.6176], ["Y", 0.9578, 0.8296, 0.0377], ["O", 0.524, 0.2751, 0.2056]]}, "structure_after_r2scan": {"lattice_angstrom": [[10.954, 0.015, 0.027], [0.015, 11.122, -0.182], [0.027, -0.182, 11.204]], "sites_fractional": [["O", 0.1048, 0.0996, 0.3736], ["O", 0.7361, 0.3415, 0.6478], ["O", 0.9482, 0.3808, 0.3798], ["Hf", 0.8184, 0.3169, 0.2755], ["Hf", 0.5248, 0.4595, 0.2893], ["O", 0.9674, 0.2408, 0.1763], ["Y", 0.3841, 0.4563, 0.9342], ["O", 0.2337, 0.2999, 0.5076], ["Hf", 0.9773, 0.9434, 0.7494], ["Y", 0.7786, 0.9974, 0.5085], ["Hf", 0.9594, 0.076, 0.2806], ["Hf", 0.5386, 0.8025, 0.2852], ["O", 0.9272, 0.0738, 0.6197], ["O", 0.0397, 0.7706, 0.7217], ["Hf", 0.1772, 0.7229, 0.8752], ["Y", 0.5253, 0.1543, 0.8199], ["Y", 0.4685, 0.995, 0.5683], ["O", 0.3821, 0.0498, 0.7416], ["O", 0.8485, 0.6324, 0.4443], ["O", 0.6567, 0.0607, 0.6732], ["N", 0.6969, 0.8363, 0.39], ["Y", 0.1429, 0.4198, 0.3523], ["Hf", 0.7074, 0.6031, 0.0663], ["O", 0.2037, 0.5359, 0.4976], ["O", 0.0404, 0.594, 0.8804], ["Hf", 0.3517, 0.2078, 0.3944], ["O", 0.3842, 0.0406, 0.9875], ["O", 0.8201, 0.8635, 0.652], ["O", 0.5803, 0.763, 0.8636], ["O", 0.3356, 0.8355, 0.8656], ["N", 0.7909, 0.5667, 0.9072], ["Hf", 0.1391, 0.6783, 0.5861], ["Hf", 0.9937, 0.1662, 0.0073], ["Y", 0.2571, 0.9228, 0.3587], ["Y", 0.6481, 0.685, 0.5254], ["O", 0.5835, 0.7263, 0.1114], ["Hf", 0.2624, 0.651, 0.1509], ["O", 0.1684, 0.1448, 0.9822], ["O", 0.6885, 0.2889, 0.8758], ["Y", 0.4965, 0.8793, 0.0094], ["Y", 0.8651, 0.4601, 0.5445], ["Hf", 0.6154, 0.1165, 0.2639], ["Hf", 0.2548, 0.0045, 0.8627], ["O", 0.9736, 0.0103, 0.1126], ["O", 0.3605, 0.0765, 0.2618], ["O", 0.9736, 0.311, 0.8999], ["O", 0.4565, 0.2738, 0.978], ["O", 0.5559, 0.8311, 0.6508], ["O", 0.5658, 0.625, 0.3406], ["N", 0.2642, 0.6546, 0.7159], ["O", 0.1424, 0.5716, 0.2434], ["O", 0.4753, 0.6109, 0.5823], ["O", 0.9078, 0.0703, 0.8729], ["Y", 0.3275, 0.1851, 0.1106], ["Hf", 0.0637, 0.4282, 0.7934], ["O", 0.7298, 0.2016, 0.1324], ["O", 0.4877, 0.3008, 0.6715], ["Y", 0.8494, 0.2148, 0.7512], ["O", 0.4006, 0.5085, 0.171], ["N", 0.5463, 0.1399, 0.4396], ["O", 0.267, 0.298, 0.2622], ["O", 0.1607, 0.8107, 0.4803], ["O", 0.6927, 0.3915, 0.4028], ["O", 0.9337, 0.9154, 0.3562], ["O", 0.7025, 0.4465, 0.174], ["O", 0.3548, 0.7962, 0.2112], ["O", 0.2935, 0.6177, 0.9736], ["O", 0.4857, 0.5301, 0.7887], ["O", 0.8399, 0.71, 0.1552], ["O", 0.1351, 0.0372, 0.7242], ["O", 0.5795, 0.9583, 0.1898], ["O", 0.299, 0.0676, 0.4991], ["O", 0.2386, 0.399, 0.7961], ["O", 0.0969, 0.8979, 0.8992], ["Hf", 0.6671, 0.4745, 0.7986], ["Hf", 0.6239, 0.3167, 0.0461], ["O", 0.9996, 0.5507, 0.6601], ["O", 0.6187, 0.0019, 0.907], ["N", 0.7949, 0.1458, 0.3508], ["Hf", 0.6816, 0.8896, 0.7818], ["O", 0.9976, 0.315, 0.6598], ["Hf", 0.4462, 0.7027, 0.7379], ["Hf", 0.882, 0.6602, 0.7759], ["Y", 0.1175, 0.153, 0.5694], ["Hf", 0.5965, 0.294, 0.5297], ["N", 0.7423, 0.5867, 0.6748], ["O", 0.1324, 0.7526, 0.0697], ["O", 0.4367, 0.8659, 0.4223], ["O", 0.8461, 0.8259, 0.8704], ["Hf", 0.8507, 0.7593, 0.3305], ["O", 0.583, 0.4831, 0.984], ["O", 0.4546, 0.3797, 0.4379], ["Y", 0.3438, 0.456, 0.6152], ["Y", 0.9588, 0.8312, 0.0396], ["O", 0.5216, 0.2709, 0.2101]]}, "run_times": ["r²SCAN and HSE06 on the channel's crystal in our DFT code (8 atoms): 40 s on 16 vCPUs (AMD EPYC).", "melt, quench and vibrations of the glass with PET-MAD, 6 runs (95 atoms): 874 to 1,043 s each on 4 vCPUs (Intel Xeon).", "r²SCAN relaxation of the glass in our DFT code, 6 runs (95 atoms): 174 to 1,199 s each on 16 vCPUs (AMD EPYC, Intel Xeon).", "levels of the glass in our DFT code, once with HSE06 and twice with dielectric-dependent PBE0, 6 runs (95 atoms): 443 to 606 s each on 16 vCPUs (AMD EPYC, Intel Xeon).", "melt and quench of the insulator on the channel with PET-MAD, 10 runs (220 atoms): 545 to 1,591 s each on 16 vCPUs (AMD EPYC, Intel Xeon).", "r²SCAN relaxation of the stack in our DFT code, 10 runs (220 atoms): 201 to 731 s each on 16 vCPUs (AMD EPYC, Intel Xeon)."]}